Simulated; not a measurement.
{"formula": "CrTe2", "space_group": "P-3m1", "property": "sound speeds, the Debye temperature, and rough estimates of the thermal conductivity", "method": {"name": "Christoffel's equation for sound, starting from the crystal as relaxed in r²SCAN", "program": "VASP 6.6.1", "run_in": "r²SCAN", "by_quantity": ["Debye temperature, longitudinal speed of sound, transverse speed of sound: r²SCAN, from the elastic constants"], "in_general": "The elastic constants, from strained cells in the ground state's own method, give the speeds and the Debye temperature. Cahill's model gives the conductivity of a glass, and Slack's formula a rough one for the crystal, with no scattering calculated and the anharmonicity guessed from Poisson's ratio. In our test on 51 measured crystals, with r²SCAN's elastic constants, Slack's was typically off by a factor of 2.6, either way. The ground state's own program gives the stresses. Our own scripts fit the elastic constants to them, and apply the published formulas.", "caveats": ["r²SCAN has no long-range dispersion forces, so any speed that rests on contacts between neutral layers, chains or molecules is unsure.", "The ground state's runs didn't search the filling of the open d or f shell, so a state of lower energy, perhaps with a gap, may have been missed."]}, "notes": ["r²SCAN has no long-range dispersion forces, so any speed that rests on contacts between neutral layers, chains or molecules is unsure."], "values": {"longitudinal_sound_speed_of_a_polycrystal_in_km/s": 2.79, "shear_sound_speed_of_a_polycrystal_in_km/s": 1.42, "Debye_mean_of_the_sound_speeds_in_km/s": 1.52, "highest_sound_speed_in_any_direction_in_km/s": 3.33, "lowest_sound_speed_in_any_direction_in_km/s": 1.03, "acoustic_impedance_of_a_polycrystal_in_MRayl": 17.7, "Debye_temperature_from_the_elastic_constants_in_K": 151, "least_lattice_thermal_conductivity_at_300_K_by_Cahill's_model_in_W/(m_K)": 0.34, "lattice_thermal_conductivity_at_300_K_by_Slack's_formula_in_W/(m_K)": null}, "structure": {"cell": {"a": 3.855, "c": 6.247}, "sites": [["Cr", "1a", 0, 0, 0], ["Te", "2d", "1/3", "2/3", 0.2471]], "relaxed_in": "r²SCAN", "starting_structure": "a calculated one from the Materials Project"}, "notes_on_the_results": {"notes": ["Sound, from the elastic constants by VASP's r²SCAN: in a polycrystal 2.79 km/s lengthwise and 1.42 in shear, from a bulk modulus of 32.3 GPa, a shear modulus of 12.8 GPa and a density of 6.35 g/cm³. Its acoustic impedance is 17.7 MRayl.", "The three waves' speeds in km/s are 3.31, 1.94 and 1.03 along a; 2.36, 1.10 and 1.10 along c. Over all directions they range from 1.03 to 3.33.", "Debye temperature: 151 K, from a mean speed of 1.52 km/s, which is over the single crystal's directions and weights the slowest waves most.", "Cahill's model gives 0.34 W/(m K) at 300 K for the conductivity that its lattice would have as a glass, which is roughly the least that it could have.", "In r²SCAN it is a metal, whose electrons carry and scatter heat, so Slack's estimate is left out."]}, "run_times": {"this_calculation": ["The learned potential PET-OMat, finite-difference Hessian to precondition DFT's relaxation, 5 runs (3 atoms): 9 to 10 s each on 4 vCPUs (AMD EPYC), summing to 47 s.", "VASP, r²SCAN relaxation in a fixed cell for the elastic constants, 4 runs (3 atoms, 4,332 k-points, spin-polarised): from 22 min (3 steps) to 36 min (4 steps) on 32 vCPUs, summing to 2.1 h.", "VASP, r²SCAN relaxation in a fixed cell for the elastic constants (3 atoms, 4,332 k-points, spin-polarised, 3 steps): 16 min on 16 vCPUs (AMD EPYC).", "Together these used 71 vCPU-hours."]}}